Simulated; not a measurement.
{"formula": "Cu4Zn", "space_group": "I4/m", "property": "electric field gradients and quadrupole couplings", "method": {"name": "r²SCAN", "program": "dft", "known_error": "In our tests on 74 crystals, 83 quadrupole couplings of various elements lay typically 10% from the measured ones, and within 25% four times in five, though small ones can be far off."}, "notes": ["The gradients are for atoms at rest. Vzz is the tensor's principal value of largest size. A coupling is the size of eQVzz/h, for the isotope's tabulated quadrupole moment Q (Stone, IAEA, INDC(NDS)-0833, 2021)."], "caution": "Some of these results are doubtful; see the notes after them.", "values": {"sites": {"Cu": {"Vzz_1e21_V_per_m2": 0.89, "asymmetry": 0.86, "Vzz_axis": "at right angles to c", "isotope": "63Cu", "quadrupole_coupling_size_MHz": 4.75, "highest_NQR_line_MHz": 2.65}, "Zn": {"Vzz_1e21_V_per_m2": 0.1, "asymmetry": 0.0, "isotope": "67Zn", "quadrupole_coupling_size_MHz": 0.286, "highest_NQR_line_MHz": 0.086}}}, "structure": {"cell": {"a": 5.696, "c": 3.642}, "sites": [["Cu", "8h", 0.1983, 0.4005, 0], ["Zn", "2a", 0, 0, 0]], "relaxed_in": "r²SCAN", "starting_structure": "a calculated one from the Alexandria database"}, "ground_state": {"method": "r²SCAN", "program": "dft", "energy_above_hull_meV_per_atom": 3, "magnetic_order": "none"}, "notes_on_the_results": {"notes": ["At Cu, a coarser mesh of k-points changes the gradient by 6%.", "By Löwdin's projections, Cu's d orbitals hold 9.81 electrons, and dxy + dx²−y² − (dxz + dyz)/2 − dz² is 0.00, with z along the axis of Vzz. These counts move charge from anions to cations, so they compare only between sites with like neighbours, and to about 0.03 electron. A positive imbalance makes Vzz more positive, but uneven p orbitals, which aren't counted, often outweigh it.", "At Zn, a coarser mesh of k-points may change the gradient by up to a quarter, or by 0.04 × 10²¹ V/m² where it is small.", "Where the asymmetry is near 1, Vzz's sign and axis say little."]}, "run_times": {"this_property": ["r²SCAN single point with electric field gradients (5 atoms, 6,912 k-points): 16 s on 16 vCPUs (AMD EPYC).", "r²SCAN single point with electric field gradients (5 atoms, 3,072 k-points): 23 s on 4 vCPUs (AMD EPYC).", "r²SCAN single point (5 atoms, 1,440 k-points): 20 s on 4 vCPUs (AMD EPYC).", "Together these used 7.1 vCPU-minutes."]}}